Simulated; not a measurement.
{"formula": "V10Ge3Si3", "space_group": "Fmm2", "property": "magnetic ground state among collinear orders", "method": {"name": "r²SCAN", "program": "dft", "known_error": "On metals of V to Ni other than oxides and halides in our tests, it told rightly whether a magnet has a net moment or is an antiferromagnet in 82 of 96, made strong magnets' net moments 14% too large on average, and gave moments to 13 of 22 that have no magnetic order. Its competing phases and elements may have used any of our builds. Put on one zero, their energies agreed within 0.13 meV per atom in nine of ten, but about one magnetic run in fifty ended in another state."}, "notes": ["The moments are spins alone, and a site's is that within a sphere whose radius is about 0.4 of its atom's shortest bond.", "A label such as V1 counts that element's sites, in the structure's order.", "Plain r²SCAN's moments in the antiferromagnetic metals that we tested were about right where the measured ones are large, but 1 to 2 μB too high where those are about 2 μB or less. Plain r²SCAN also gives moments, small or large, to many metals that have no magnetic order."], "caution": "Some of these results are doubtful; see the notes after them.", "values": {"magnetic_order": "antiferromagnetic", "kind_of_order_is_decided_in_this_method": true, "net_moment_μB_per_formula_unit": 0.0, "site_moments_μB": {"V1": [0.65, -0.65], "V2": [0.74, -0.74], "V3": [0.64, -0.64], "V4": [0.71, -0.71]}, "list_of_orders": [{"order": "the ground state's order (spins opposed in all of the V3–V4 pairs at 2.58 Å)", "energy_meV_per_magnetic_atom": -3.2}, {"order": "no moments", "energy_meV_per_magnetic_atom": 0}]}, "structure": {"cell": {"a": 4.781, "b": 13.345, "c": 13.398}, "sites": [["V", "8c", 0, 0.0977, 0], ["V", "8c", 0, 0.098, 0.3444], ["V", "8c", 0, 0.1737, 0.5745], ["V", "8c", 0, 0.1756, 0.7674], ["V", "8d", 0.248, 0, 0.1688], ["Ge", "4a", 0, 0, 0.8361], ["Ge", "8b", 0.25, 0.25, 0.4214], ["Si", "4a", 0, 0, 0.5057], ["Si", "8c", 0, 0.165, 0.1715]], "relaxed_in": "r²SCAN", "starting_structure": "a calculated one from the Materials Project"}, "ground_state": {"method": "r²SCAN", "program": "dft", "energy_above_hull_meV_per_atom": 37}, "notes_on_the_results": {"notes": ["By their coarse meshes of k-points, the list's energies can be several meV off.", "Learned potentials relaxed some other structures of this formula and put them higher, and DFT didn't calculate them, so one may still be lower.", "Spins are opposed in all of the V3–V4 pairs at 2.58 Å and in all of the V1–V1 pairs at 2.61 Å. Only some starts reach its moments, and DFT often gives such a metal moments that the real one lacks, so this one's may not be real.", "This is the lowest state found from 21 collinear starts. The list's distances and energies, per magnetic atom, are from rougher runs with fewer k-points, on the structure relaxed from parallel spins. With the two compared states relaxed and with the full k-points, this state lies 4.4 meV per magnetic atom below the state without moments. The atoms that count as magnetic here are 4/5 of the V."]}}